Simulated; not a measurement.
{"case": "Ge in place of Si at the interface of Y₃Si₅(0001) on Si(111)", "method": "The results below are calculated by density functional theory, and not measured. Each follows the name of its functional. The learned potential PET-MAD relaxed 219 starting structures. From its lowest, r²SCAN in our DFT code (PAW, 500 eV, Gaussian smearing of 0.1 eV) relaxed 13 to 0.02 eV/Å on a shifted 3×2 k-mesh, and gave the listed sites' values on 6×4. The slab has a dipole correction. Its two ends are held, at the distance that PET-MAD's relaxation or else the clean cell gave, unless r²SCAN's stress across it was over 0.3 GPa and so reset that. HSE06, also in our DFT code, ran on the whole cell at r²SCAN's structures. Its value is its difference from r²SCAN on 4×3, added to r²SCAN's. Taking that on 3×2 instead moves the energies and shifts that are given by up to 0.01 eV. For 5 of HSE06's sites our DFT code warned that a state with a gap or unpaired electrons might lie lower, which wasn't pursued. Band edges are the bulk crystal's in the same functional, placed in the cell by the potential at its atoms. For the lower density, only each region's lowest site, and any undistorted rival of a distorted one, were relaxed again by r²SCAN in a wider cell, with spin where they had it and values on 3×3. The meshes leave a change of under about 0.03 eV between the densities unresolved. A site has spin only where a moment is given. Nothing has spin–orbit coupling.", "check_against_measurements": "This method failed its check against measurements: r²SCAN missed 14 segregation and partition energies at silicides and germanides by 0.46 eV (root mean square), against 0.28 eV for guessing zero, though nearly all of those rest on one study each and about half weren't at equilibrium. Its shifts at the lowest site missed 22 measured changes in the effective barrier, mostly at unknown densities of dopant, by 0.26 eV, against 0.29 eV for guessing no change, and had the right sign for only 11 of the 15 that were 0.1 eV or more. No measurement tested the segregation energy from the semiconductor's interior, which site is lowest, the barriers themselves, or any value in HSE06 or at the lower density.", "numerical_checks": "In 24 cases at contacts, r²SCAN single points in VASP came within 0.08 eV of our DFT code's for one segregation energy each and any shift, and a finer k-mesh moved those by up to 0.04 eV. A longer search found no lower site for that energy but for a form of Se in Si that only a dense sheet can take. A slab thinner by a fifth moved four dopants' energies at one contact by up to 0.07 eV from the semiconductor's interior and 0.13 eV from the metal's.", "limits": "This is one ordered interface at 0 K, with one dopant atom in each cell. It has no steps, dislocations, vacancies, clusters or second phases, which can dominate a real sample, and nothing tests whether so much of the dopant would dissolve.", "interface": "Calculated figures here are r²SCAN's, unless another method is named. Y₃Si₅ (AlB₂ type with ordered vacancies, space group P-62m, with a = 6.64 and c = 4.16 Å before straining) is laid with its (0001) face on Si(111), and its [−1 0 1 0] direction along the semiconductor's [1 0 −1]. The semiconductor has r²SCAN's own lattice, and the contact is strained to fit it, by +0.4% both along that direction and across it. This orientation was picked because it fits a small cell, and needn't be the one in which a real film grows. The Si ends in a plane of 6 Si. The next plane has 6 Y, and the one over it 10 Si. The bonds from the semiconductor to the contact, up to 1.2 times the sum of the covalent radii, are 24 Si–Y of 3.02 to 3.09 Å. The slab has 29 Å of the semiconductor under 14 Å of the contact. The contact's far face is held on the strained crystal's sites, and is bare. Hydrogen closes every bond of the semiconductor's far face. The learned potential PET-MAD searched over where each crystal ends and how the two lie, with single atoms of Y and Si added or removed, and r²SCAN relaxed 4 of its lowest structures. The lowest of those was taken. Short anneals with that potential then found no lower arrangement of the same atoms. The search may have missed a lower structure, and kept only abrupt ones, so any mixing or further reaction of the two crystals is left out. The structure wasn't compared with a measured one.", "definitions": "The segregation energy is that of the cell with Ge on the lowest site found at the interface, less that with it on the lowest found in one side's interior, both in place of Si. It is negative where the dopant prefers the interface, which reaches from about 4.5 Å under the boundary to 4.1 Å over it. The boundary is the height at which Si, below, meets Y₃Si₅. The energies in sites count from that lowest site at the interface. Every cell is neutral and has one dopant, so in an interior too the dopants form a sheet. Its carriers can pass to the other side, 1 to 2 nm away, so that reference isn't a bulk crystal's at a set Fermi level. The shift is the doped cell's barrier for electrons less the clean cell's, from the electrostatic potential at the deep atoms of each side, so that it includes any band bending in the first 1 to 2 nm. The barrier for holes changes by as much the other way. A barrier lies between the Fermi level and a band edge of bulk Si, and is negative where the Fermi level is in that band. Ge was also tried in place of Y or as an interstitial, with DFT only where the potential put that near the lowest. Sites that replace different atoms are compared at the chemical potentials that the crystals Si and Y₃Si₅ set.", "warnings": ["Some of these results are doubtful; see the notes after them."], "dopant_density_in_1e14_per_cm2": 1.3, "segregation_energy_eV": {"from the interior of Si": {"r2SCAN": -0.15, "HSE06": -0.14}, "from the interior of Y₃Si₅": {"r2SCAN": -0.01, "HSE06": 0.01}}, "electron_barrier_shift_eV": {"r2SCAN": -0.01, "HSE06": -0.01}, "lowest_site_at_the_interface": {"relaxed_in": "r2SCAN", "place": "the first atomic layer of Si", "sort": "in place of Si", "height_over_the_boundary_A": -1.0, "neighbours": "3 Si at 2.44 to 2.45 Å and 3 Y at 3.05 to 3.09 Å", "replaces_atom": 106}, "partition_energy_eV": {"inside Y₃Si₅ less inside Si": {"r2SCAN": -0.14, "HSE06": -0.15}}, "barriers_eV": {"r2SCAN": {"clean": {"for electrons": 0.1, "for holes": 0.68}, "doped": {"for electrons": 0.09, "for holes": 0.69}}, "HSE06": {"clean": {"for electrons": 0.19, "for holes": 0.96}, "doped": {"for electrons": 0.18, "for holes": 0.97}}}, "at_a_lower_density_in_r2SCAN": {"dopant_density_in_1e14_per_cm2": 0.65, "segregation_energy_eV": {"from the interior of Si": -0.15, "from the interior of Y₃Si₅": -0.01}, "electron_barrier_shift_eV": 0.0, "neighbours_at_the_interface": "3 Si at 2.44 to 2.45 Å and 3 Y at 3.04 to 3.09 Å"}, "sites": [{"relaxed_in": "r2SCAN", "place": "the interior of Si", "sort": "in place of Si", "height_over_the_boundary_A": -14.5, "neighbours": "4 Si at 2.39 Å", "replaces_atom": 52, "counts_as_the_interface": false, "energy_eV": {"r2SCAN": 0.15, "HSE06": 0.14}}, {"relaxed_in": "r2SCAN", "place": "the sixth atomic layer of Si", "sort": "in place of Si", "height_over_the_boundary_A": -8.2, "neighbours": "4 Si at 2.39 Å", "replaces_atom": 56, "counts_as_the_interface": false, "energy_eV": {"r2SCAN": 0.15}}, {"relaxed_in": "r2SCAN", "place": "the third atomic layer of Si", "sort": "in place of Si", "height_over_the_boundary_A": -4.3, "neighbours": "4 Si at 2.38 to 2.39 Å", "replaces_atom": 104, "counts_as_the_interface": true, "energy_eV": {"r2SCAN": 0.16, "HSE06": 0.16}, "electron_barrier_shift_eV": {"r2SCAN": -0.01, "HSE06": -0.01}}, {"relaxed_in": "r2SCAN", "place": "the second atomic layer of Si", "sort": "in place of Si", "height_over_the_boundary_A": -2.0, "neighbours": "4 Si at 2.38 to 2.45 Å and 1 Y at 3.03 Å", "replaces_atom": 105, "counts_as_the_interface": true, "energy_eV": {"r2SCAN": 0.16}, "electron_barrier_shift_eV": {"r2SCAN": -0.02}}, {"relaxed_in": "r2SCAN", "place": "the first atomic layer of Si", "sort": "in place of Si", "height_over_the_boundary_A": -1.0, "neighbours": "3 Si at 2.44 to 2.45 Å and 3 Y at 3.05 to 3.09 Å", "replaces_atom": 106, "counts_as_the_interface": true, "energy_eV": {"r2SCAN": 0.0, "HSE06": 0.0}, "electron_barrier_shift_eV": {"r2SCAN": -0.01, "HSE06": -0.01}}, {"relaxed_in": "r2SCAN", "place": "the interface", "sort": "as an interstitial", "height_over_the_boundary_A": 3.1, "neighbours": "4 Si at 2.45 to 3.03 Å and 6 Y at 2.93 to 3.33 Å", "largest_move_of_another_atom_A": 1.7, "counts_as_the_interface": true, "energy_eV": {"r2SCAN": 0.2}, "electron_barrier_shift_eV": {"r2SCAN": -0.12}}, {"relaxed_in": "r2SCAN", "place": "the interface", "sort": "as an interstitial", "height_over_the_boundary_A": 3.1, "neighbours": "4 Si at 2.44 to 3.05 Å and 6 Y at 2.91 to 3.36 Å", "largest_move_of_another_atom_A": 1.9, "counts_as_the_interface": true, "energy_eV": {"r2SCAN": 0.19}, "electron_barrier_shift_eV": {"r2SCAN": -0.11}}, {"relaxed_in": "r2SCAN", "place": "the second atomic layer of Y₃Si₅", "sort": "in place of Si", "height_over_the_boundary_A": 3.1, "neighbours": "2 Si at 2.48 Å and 6 Y at 2.94 to 3.33 Å", "replaces_atom": 118, "counts_as_the_interface": true, "energy_eV": {"r2SCAN": 0.01, "HSE06": 0.0}, "electron_barrier_shift_eV": {"r2SCAN": -0.01, "HSE06": -0.01}}, {"relaxed_in": "r2SCAN", "place": "the interior of Y₃Si₅", "sort": "in place of Si", "height_over_the_boundary_A": 7.2, "neighbours": "2 Si at 2.47 to 2.48 Å and 6 Y at 2.98 to 3.26 Å", "replaces_atom": 149, "counts_as_the_interface": false, "energy_eV": {"r2SCAN": 0.01, "HSE06": -0.01}}], "change_in_an_electrons_potential_energy": {"about": "In r²SCAN, with the dopant on that lowest site: the median over the other atoms in slices of 4 Å, against the deep atoms of Si.", "height_over_the_boundary_A": [-30, -27, -22, -17, -14, -10, -6, -2, 2, 6, 11, 15], "eV": [0.0, 0.0, 0.0, 0.0, 0.0, 0.0, 0.0, 0.0, 0.01, 0.01, 0.01, 0.01]}, "structures": {"about": "Cartesian positions in Å, both relaxed in r²SCAN. The doped one has the lowest site at the interface, and began from PET-MAD's relaxed structure. Atoms count from 1.", "cell": [[0.0, 6.6678, 0.0], [-11.5489, 0.0, 0.0], [0.0, 0.0, 60.2262]], "boundary_z": 38.19, "held_atoms": [1, 2, 8, 9, 15, 16, 22, 23, 29, 30, 36, 37, 43, 44, 45, 46, 47, 48, 162, 163, 164, 165, 166, 167, 168, 169, 183, 184, 185, 186, 187, 188, 189, 190], "clean": ["Si -1.926 3.339 7.995", "Si -0.001 4.450 8.755", "Si 0.000 4.450 11.110", "Si -9.624 5.561 11.897", "Si -9.623 5.561 14.254", "Si -7.699 0.004 15.040", "Si -7.698 0.004 17.397", "Si -3.851 0.005 7.995", "Si -1.926 1.116 8.755", "Si -1.925 1.116 11.110", "Si 0.000 2.227 11.897", "Si 0.001 2.227 14.254", "Si -9.623 3.338 15.040", "Si -9.623 3.338 17.397", "Si -9.625 3.339 7.995", "Si -7.700 4.450 8.755", "Si -7.699 4.450 11.110", "Si -5.774 5.561 11.897", "Si -5.774 5.561 14.254", "Si -3.849 0.004 15.040", "Si -3.848 0.004 17.397", "Si -0.001 0.005 7.995", "Si -9.625 1.116 8.755", "Si -9.624 1.116 11.110", "Si -7.699 2.227 11.897", "Si -7.699 2.227 14.254", "Si -5.774 3.338 15.040", "Si -5.773 3.338 17.397", "Si -5.775 3.339 7.995", "Si -3.850 4.450 8.755", "Si -3.850 4.450 11.110", "Si -1.925 5.561 11.897", "Si -1.924 5.561 14.254", "Si 0.001 0.004 15.040", "Si 0.001 0.004 17.397", "Si -7.700 0.005 7.995", "Si -5.776 1.116 8.755", "Si -5.775 1.116 11.110", "Si -3.850 2.227 11.897", "Si -3.849 2.227 14.254", "Si -1.924 3.338 15.040", "Si -1.923 3.338 17.397", "H -1.925 3.338 6.500", "H -3.851 0.006 6.500", "H -9.625 3.338 6.500", "H -0.001 0.005 6.500", "H -5.775 3.339 6.500", "H -7.701 0.005 6.500", "Si -5.773 1.115 18.184", "Si -5.772 1.115 20.541", "Si -3.848 2.226 21.327", "Si -3.847 2.226 23.685", "Si -1.922 3.337 24.471", "Si -1.921 3.337 26.828", "Si 0.004 4.448 27.614", "Si -11.545 4.448 29.972", "Si -9.620 5.558 30.758", "Si -7.698 4.449 18.184", "Si -7.697 4.449 20.541", "Si -5.772 5.560 21.327", "Si -5.772 5.560 23.685", "Si -3.847 0.003 24.471", "Si -3.846 0.003 26.829", "Si -1.921 1.114 27.614", "Si -1.921 1.114 29.972", "Si 0.004 2.225 30.758", "Si -1.923 1.115 18.184", "Si -1.923 1.115 20.541", "Si 0.002 2.226 21.327", "Si 0.003 2.226 23.685", "Si -9.621 3.337 24.471", "Si -9.621 3.337 26.829", "Si -7.696 4.448 27.614", "Si -7.695 4.448 29.972", "Si -5.770 5.558 30.758", "Si -3.848 4.449 18.184", "Si -3.848 4.449 20.541", "Si -1.923 5.560 21.327", "Si -1.922 5.560 23.685", "Si 0.003 0.003 24.471", "Si 0.003 0.003 26.829", "Si -9.621 1.114 27.614", "Si -9.620 1.114 29.972", "Si -7.695 2.225 30.756", "Si -9.623 1.115 18.184", "Si -9.622 1.115 20.541", "Si -7.697 2.226 21.327", "Si -7.697 2.226 23.685", "Si -5.772 3.337 24.471", "Si -5.771 3.337 26.829", "Si -3.846 4.448 27.614", "Si -3.846 4.447 29.972", "Si -1.921 5.559 30.756", "Si 0.001 4.449 18.184", "Si 0.002 4.449 20.541", "Si -9.622 5.560 21.327", "Si -9.621 5.560 23.685", "Si -7.696 0.003 24.471", "Si -7.696 0.003 26.828", "Si -5.771 1.114 27.614", "Si -5.770 1.114 29.972", "Si -3.846 2.225 30.758", "Si -5.770 5.557 33.117", "Si -3.844 6.668 33.892", "Si -3.843 6.671 36.235", "Si -1.920 1.111 37.129", "Si -1.920 5.558 33.113", "Si 0.004 6.668 33.892", "Si -11.545 6.671 36.235", "Si -9.614 1.116 37.134", "Si -3.845 2.224 33.117", "Si -1.920 3.336 33.891", "Si -1.920 3.338 36.233", "Si 0.000 4.450 37.134", "Y -11.506 0.024 39.259", "Y -3.881 0.023 39.259", "Y -1.919 3.292 39.259", "Si -9.343 1.272 41.312", "Si -6.043 1.271 41.312", "Si -1.919 0.796 41.310", "Si -3.844 2.220 41.227", "Si -11.543 2.221 41.227", "Y -11.438 0.060 43.353", "Y -3.948 0.059 43.353", "Y -1.919 3.213 43.356", "Si -11.544 2.224 33.117", "Si -9.618 3.334 33.892", "Si -9.618 3.337 36.235", "Si -7.694 4.445 37.129", "Si -7.695 2.224 33.113", "Si -5.771 3.334 33.892", "Si -5.770 3.337 36.235", "Si -3.839 4.450 37.134", "Si -9.620 5.557 33.117", "Si -7.695 0.002 33.891", "Si -7.694 0.004 36.233", "Si -5.774 1.116 37.134", "Y -5.732 3.357 39.259", "Y -9.656 3.358 39.259", "Y -7.694 6.626 39.259", "Si -3.569 4.605 41.312", "Si -0.269 4.606 41.312", "Si -7.694 4.129 41.310", "Si -9.618 5.555 41.227", "Si -5.769 5.554 41.227", "Y -5.664 3.393 43.353", "Y -9.723 3.394 43.353", "Y -7.693 6.547 43.356", "Si -3.569 4.603 45.432", "Si -0.268 4.604 45.432", "Si -7.693 4.135 45.438", "Si -9.620 5.554 45.422", "Si -5.766 5.553 45.422", "Y -5.667 3.388 47.500", "Y -9.718 3.389 47.500", "Y -7.692 6.550 47.497", "Si -3.565 4.604 49.577", "Si -0.271 4.605 49.577", "Si -7.692 4.119 49.581", "Si -9.618 5.551 49.599", "Si -5.767 5.551 49.599", "Y -5.673 3.384 51.653", "Y -9.710 3.384 51.653", "Y -7.692 6.556 51.653", "Si -3.569 4.599 53.726", "Si -0.265 4.599 53.726", "Si -7.692 4.126 53.726", "Si -9.617 5.553 53.726", "Si -5.767 5.553 53.726", "Si -9.343 1.270 45.432", "Si -6.042 1.269 45.432", "Si -1.918 0.801 45.438", "Si -3.845 2.219 45.422", "Si -11.540 2.220 45.422", "Y -11.441 0.055 47.500", "Y -3.944 0.055 47.500", "Y -1.918 3.217 47.497", "Si -9.339 1.271 49.577", "Si -6.045 1.270 49.577", "Si -1.917 0.785 49.581", "Si -3.843 2.217 49.599", "Si -11.541 2.217 49.599", "Y -11.447 0.050 51.653", "Y -3.936 0.050 51.653", "Y -1.917 3.222 51.653", "Si -9.344 1.265 53.726", "Si -6.040 1.265 53.726", "Si -1.917 0.792 53.726", "Si -3.842 2.219 53.726", "Si -11.541 2.219 53.726"], "doped": ["Si -1.926 3.339 7.975", "Si -0.001 4.450 8.734", "Si -0.001 4.450 11.089", "Si -9.625 5.561 11.877", "Si -9.624 5.561 14.234", "Si -7.700 0.004 15.021", "Si -7.699 0.004 17.378", "Si -3.851 0.005 7.975", "Si -1.926 1.116 8.735", "Si -1.925 1.116 11.090", "Si -0.001 2.227 11.877", "Si 0.000 2.227 14.234", "Si -9.624 3.338 15.021", "Si -9.624 3.338 17.378", "Si -9.625 3.339 7.975", "Si -7.700 4.450 8.734", "Si -7.700 4.450 11.089", "Si -5.775 5.561 11.877", "Si -5.775 5.561 14.234", "Si -3.850 0.004 15.020", "Si -3.850 0.004 17.378", "Si -0.001 0.005 7.975", "Si -9.625 1.116 8.735", "Si -9.625 1.116 11.090", "Si -7.700 2.227 11.877", "Si -7.700 2.227 14.234", "Si -5.775 3.338 15.021", "Si -5.775 3.338 17.379", "Si -5.775 3.339 7.974", "Si -3.850 4.450 8.734", "Si -3.850 4.450 11.089", "Si -1.925 5.561 11.877", "Si -1.925 5.561 14.234", "Si 0.000 0.004 15.021", "Si 0.000 0.004 17.378", "Si -7.700 0.005 7.975", "Si -5.776 1.116 8.734", "Si -5.775 1.116 11.089", "Si -3.850 2.227 11.877", "Si -3.850 2.227 14.234", "Si -1.925 3.338 15.021", "Si -1.925 3.338 17.378", "H -1.925 3.338 6.480", "H -3.851 0.006 6.480", "H -9.625 3.338 6.480", "H -0.001 0.005 6.480", "H -5.775 3.339 6.479", "H -7.701 0.005 6.480", "Si -5.774 1.115 18.165", "Si -5.774 1.115 20.523", "Si -3.849 2.226 21.309", "Si -3.849 2.226 23.667", "Si -1.924 3.337 24.453", "Si -1.924 3.337 26.811", "Si 0.001 4.447 27.598", "Si -11.547 4.447 29.956", "Si -9.621 5.557 30.741", "Si -7.699 4.449 18.165", "Si -7.699 4.449 20.523", "Si -5.774 5.560 21.309", "Si -5.774 5.560 23.667", "Si -3.849 0.003 24.454", "Si -3.848 0.003 26.812", "Si -1.924 1.115 27.598", "Si -1.923 1.115 29.956", "Si 0.002 2.225 30.744", "Si -1.925 1.115 18.165", "Si -1.925 1.115 20.523", "Si 0.000 2.226 21.309", "Si 0.001 2.226 23.667", "Si -9.623 3.336 24.454", "Si -9.623 3.336 26.811", "Si -7.698 4.447 27.597", "Si -7.697 4.447 29.954", "Si -5.773 5.557 30.741", "Si -3.850 4.449 18.165", "Si -3.849 4.449 20.523", "Si -1.924 5.560 21.309", "Si -1.924 5.560 23.667", "Si 0.001 0.003 24.454", "Si 0.001 0.003 26.812", "Si -9.623 1.113 27.598", "Si -9.622 1.113 29.957", "Si -7.698 2.224 30.741", "Si -9.624 1.115 18.165", "Si -9.624 1.115 20.523", "Si -7.699 2.226 21.309", "Si -7.699 2.226 23.667", "Si -5.774 3.336 24.453", "Si -5.773 3.336 26.811", "Si -3.849 4.447 27.598", "Si -3.848 4.447 29.956", "Si -1.923 5.560 30.739", "Si 0.000 4.449 18.165", "Si 0.000 4.449 20.523", "Si -9.624 5.560 21.310", "Si -9.624 5.560 23.668", "Si -7.699 0.003 24.454", "Si -7.698 0.003 26.812", "Si -5.773 1.113 27.599", "Si -5.773 1.113 29.957", "Si -3.848 2.225 30.743", "Si -5.774 5.557 33.100", "Si -3.849 6.668 33.874", "Si -3.877 6.660 36.214", "Ge -1.922 1.112 37.143", "Si -1.923 5.559 33.097", "Si 0.003 6.667 33.874", "Si -11.517 6.660 36.215", "Si -9.609 1.116 37.126", "Si -3.849 2.225 33.103", "Si -1.923 3.338 33.875", "Si -1.922 3.374 36.215", "Si 0.006 4.453 37.125", "Y -11.498 0.024 39.259", "Y -3.894 0.025 39.259", "Y -1.921 3.303 39.258", "Si -9.340 1.274 41.307", "Si -6.052 1.276 41.307", "Si -1.921 0.793 41.303", "Si -3.846 2.222 41.221", "Si -11.544 2.221 41.221", "Y -11.439 0.061 43.349", "Y -3.951 0.062 43.349", "Y -1.920 3.214 43.350", "Si -11.546 2.225 33.103", "Si -9.620 3.334 33.881", "Si -9.616 3.334 36.225", "Si -7.696 4.445 37.122", "Si -7.697 2.224 33.100", "Si -5.774 3.334 33.880", "Si -5.776 3.334 36.225", "Si -3.849 4.452 37.124", "Si -9.620 5.557 33.100", "Si -7.697 0.002 33.879", "Si -7.697 0.002 36.222", "Si -5.784 1.115 37.126", "Y -5.734 3.359 39.255", "Y -9.657 3.358 39.255", "Y -7.696 6.624 39.254", "Si -3.574 4.607 41.308", "Si -0.267 4.606 41.308", "Si -7.695 4.124 41.307", "Si -9.616 5.555 41.225", "Si -5.774 5.556 41.225", "Y -5.665 3.395 43.349", "Y -9.724 3.393 43.349", "Y -7.695 6.547 43.353", "Si -3.567 4.606 45.429", "Si -0.272 4.605 45.429", "Si -7.694 4.135 45.436", "Si -9.622 5.553 45.420", "Si -5.766 5.554 45.420", "Y -5.666 3.390 47.499", "Y -9.719 3.389 47.498", "Y -7.693 6.550 47.495", "Si -3.563 4.606 49.576", "Si -0.272 4.605 49.576", "Si -7.692 4.118 49.580", "Si -9.618 5.551 49.599", "Si -5.767 5.551 49.599", "Y -5.673 3.384 51.653", "Y -9.710 3.384 51.653", "Y -7.692 6.556 51.653", "Si -3.569 4.599 53.726", "Si -0.265 4.599 53.726", "Si -7.692 4.126 53.726", "Si -9.617 5.553 53.726", "Si -5.767 5.553 53.726", "Si -9.344 1.270 45.430", "Si -6.044 1.271 45.429", "Si -1.920 0.801 45.434", "Si -3.846 2.222 45.420", "Si -11.542 2.221 45.420", "Y -11.442 0.055 47.498", "Y -3.945 0.056 47.498", "Y -1.919 3.216 47.495", "Si -9.338 1.271 49.576", "Si -6.047 1.272 49.576", "Si -1.918 0.784 49.580", "Si -3.844 2.218 49.599", "Si -11.541 2.217 49.599", "Y -11.447 0.050 51.653", "Y -3.936 0.050 51.653", "Y -1.917 3.222 51.653", "Si -9.344 1.265 53.726", "Si -6.040 1.265 53.726", "Si -1.917 0.792 53.726", "Si -3.842 2.219 53.726", "Si -11.541 2.219 53.726"]}, "notes_on_the_results": {"warnings": ["On some of the other sites r²SCAN's Fermi level reaches a band edge, which limits their shifts.", "1 of the relaxed structures had rearranged the cell in a way that also lowers the clean one, and was set aside. So the clean structure isn't the lowest of its composition."]}, "run_times": ["r²SCAN relaxation in our DFT code, 17 runs (190 to 191 atoms): 151 to 491 s each on 16 vCPUs (AMD EPYC, Intel Xeon).", "search of the dopant's sites with the learned potential PET-MAD (190 atoms): 696 s on 16 vCPUs (AMD EPYC).", "r²SCAN single point in our DFT code, 26 runs (2 to 191 atoms): 3 to 467 s each on 16 vCPUs (AMD EPYC, Intel Xeon).", "HSE06 single point in our DFT code, 6 runs (190 atoms): 242 to 471 s each on 60 vCPUs (AMD EPYC, Intel Xeon).", "HSE06 single point in our DFT code, 6 runs (190 atoms): 188 to 220 s each on 32 vCPUs (AMD EPYC).", "r²SCAN relaxation in our DFT code, 4 runs (380 atoms): 235 to 319 s each on 32 vCPUs (AMD EPYC).", "r²SCAN single point in our DFT code, 4 runs (380 atoms): 298 to 382 s each on 32 vCPUs (AMD EPYC).", "r²SCAN band edges of a bulk crystal in our DFT code, 2 runs (2 atoms): 5 s each on 16 vCPUs (AMD EPYC).", "HSE06 band edges of a bulk crystal in our DFT code (2 atoms): 7 s on 16 vCPUs (AMD EPYC)."]}